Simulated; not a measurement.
{"material": "amorphous Ta₂O₅ on GaAs", "family": "amorphous insulators on silicon, germanium and other cubic channels", "design": {"channel": "GaAs", "host": "Ta", "guest": null, "share": 0.3, "nitrogen": 0}, "what": "one periodic stack of amorphous Ta₂O₅ and GaAs(001), with two interfaces", "formula": "Ga48Ta36As40O102", "method": "A stack is periodic, with two abrupt interfaces on GaAs(001), and has no native oxide, interlayer, hydrogen or fixed charge. Both of the channel's faces end in Ga. The insulator has just enough extra anions to take the electrons of the faces' cut bonds. The insulator was melted and quenched between the faces by the learned potential PET-MAD, with every mass set to 25 u, under restraints that keep the channel whole, its back bonds free of anions, the anions apart and the film unpolarised. Then r²SCAN relaxed it for up to about eight steps at one k-point, with the channel's inner planes held, and lined up the two sides by the potentials at their atoms. The insulator's edges are medians over 6 cells of the glass alone, which PET-MAD quenched and r²SCAN relaxed. They are from PBE0 with 1/ε∞ of exact exchange, in one snapshot of PET-MAD's zero-point and 300 K vibrations. The channel's edges are HSE06's at r²SCAN's lattice, with the valence edge raised as spin–orbit coupling raises r²SCAN's. The code is our DFT code, but for the channel's lattice and spin–orbit shift and the glass's ε∞, which are VASP's.", "check_against_measurements": {"summary": "This method failed its check, against internal photoemission from one group on 12 channels and photoemission from seven groups on silicon. Between channels, a change in the insulator's conduction edge over the channel's valence edge was 0.68 eV off (root mean square), where 0.5 was allowed and predicting no change gives 0.70. A change of insulator was 0.69 eV off for electrons, against 0.64, and 0.87 for holes, against 0.92. Without silica, both were about twice as far off as predicting no change. Against internal photoemission, the conduction edges of insulators other than silica lay 0.5 eV too low on silicon, on average, and 0.5 eV too high on germanium. Barriers for holes were 0.7 eV too high on average, and Al₂O₃'s and HfO₂'s on silicon 0.9 to 2.3 eV too high. Nine of the alloy channels weren't compared, SiGe among them. The channel's gap, which the barrier for electrons subtracts, is unchecked, as are the density, the permittivity and the bonds.", "properties": {}}, "caveats": ["The potential feels no long-range field, and it sets where the ions near the interface end up, and so the interface's dipole. Melting eight pairs again in r²SCAN moved their mean barriers by up to 0.7 eV, and the standard errors leave that out.", "A stack has a gap if r²SCAN gives it over 0.3 eV at its one k-point. The others are averaged in, and the mean is unsound if they are the majority.", "By our own rule, a cell is partly crystallised if its cations' strongest Bragg peak is over half a perfect crystal's. Glassy ones have 0.15 to 0.4 of it, and some lie between.", "The hybrid's gaps of these glasses can miss those of real films by about 2 eV either way. Silica's is 9.9 eV against a measured 8.9 (Afanas'ev and Stesmans, 2000)."], "this_stack": {"electron_barrier_ev": 1.154, "hole_barrier_ev": 3.294, "r2scan_gap_at_one_k_point_ev": 1.769}, "mean_of_all_stacks": {"electron_barrier_ev": 1.08, "hole_barrier_ev": 3.368, "percent_with_a_gap": 90.0}, "partly_crystallised": false, "strongest_bragg_peak_of_the_cations": 0.237, "mean_atom_of_the_channel_faces": {"bonds_to_insulator_anions": 2.0, "bonds_to_insulator_cations": 0.0, "bonds_along_the_face": 0.0, "share_with_under_four_bonds": 0.062}, "largest_force_left_ev_angstrom": 0.063, "quench_ps": 14.1, "structure_from_learned_potential": {"lattice_angstrom": [[11.336, 0.0, 0.0], [0.0, 11.336, 0.0], [0.0, 0.0, 32.724]], "sites_fractional": [["Ga", 0.0141, 0.0106, 0.4289], ["Ga", 0.217, 0.2317, 0.4352], ["Ga", 0.0016, 0.4783, 0.4414], ["Ga", 0.2819, 0.78, 0.4213], ["Ga", 0.4675, 0.9873, 0.434], ["Ga", 0.7828, 0.2902, 0.4312], ["Ga", 0.5259, 0.5332, 0.435], ["Ga", 0.7227, 0.725, 0.4213], ["As", 0.1277, 0.3802, 0.3913], ["As", 0.3691, 0.1327, 0.3915], ["As", 0.1303, 0.8849, 0.3848], ["As", 0.3865, 0.6256, 0.387], ["As", 0.6281, 0.3851, 0.3913], ["As", 0.8766, 0.1321, 0.3905], ["As", 0.6237, 0.8895, 0.3904], ["As", 0.8921, 0.6249, 0.3939], ["Ga", 0.0024, 0.2533, 0.3468], ["Ga", 0.2552, 0.0091, 0.3445], ["Ga", 0.0027, 0.7523, 0.3466], ["Ga", 0.2555, 0.5022, 0.3467], ["Ga", 0.5031, 0.2555, 0.3483], ["Ga", 0.7541, 0.005, 0.3468], ["Ga", 0.5062, 0.7557, 0.3456], ["Ga", 0.7564, 0.5046, 0.3477], ["As", 0.125, 0.125, 0.3031], ["As", 0.375, 0.375, 0.3031], ["As", 0.125, 0.625, 0.3031], ["As", 0.375, 0.875, 0.3031], ["As", 0.625, 0.125, 0.3031], ["As", 0.875, 0.375, 0.3031], ["As", 0.625, 0.625, 0.3031], ["As", 0.875, 0.875, 0.3031], ["Ga", 0.0, 0.0, 0.2598], ["Ga", 0.25, 0.25, 0.2598], ["Ga", 0.0, 0.5, 0.2598], ["Ga", 0.25, 0.75, 0.2598], ["Ga", 0.5, 0.0, 0.2598], ["Ga", 0.75, 0.25, 0.2598], ["Ga", 0.5, 0.5, 0.2598], ["Ga", 0.75, 0.75, 0.2598], ["As", 0.125, 0.375, 0.2165], ["As", 0.375, 0.125, 0.2165], ["As", 0.125, 0.875, 0.2165], ["As", 0.375, 0.625, 0.2165], ["As", 0.625, 0.375, 0.2165], ["As", 0.875, 0.125, 0.2165], ["As", 0.625, 0.875, 0.2165], ["As", 0.875, 0.625, 0.2165], ["Ga", 0.0, 0.25, 0.1732], ["Ga", 0.25, 0.0, 0.1732], ["Ga", 0.0, 0.75, 0.1732], ["Ga", 0.25, 0.5, 0.1732], ["Ga", 0.5, 0.25, 0.1732], ["Ga", 0.75, 0.0, 0.1732], ["Ga", 0.5, 0.75, 0.1732], ["Ga", 0.75, 0.5, 0.1732], ["As", 0.125, 0.125, 0.1299], ["As", 0.375, 0.375, 0.1299], ["As", 0.125, 0.625, 0.1299], ["As", 0.375, 0.875, 0.1299], ["As", 0.625, 0.125, 0.1299], ["As", 0.875, 0.375, 0.1299], ["As", 0.625, 0.625, 0.1299], ["As", 0.875, 0.875, 0.1299], ["Ga", 0.9973, 0.0051, 0.0858], ["Ga", 0.2377, 0.2534, 0.0874], ["Ga", 0.9971, 0.5019, 0.088], ["Ga", 0.2448, 0.7506, 0.0854], ["Ga", 0.5028, 0.9947, 0.0852], ["Ga", 0.7397, 0.2546, 0.0855], ["Ga", 0.4931, 0.5089, 0.0867], ["Ga", 0.7303, 0.7615, 0.086], ["As", 0.106, 0.3716, 0.0417], ["As", 0.3568, 0.1162, 0.0493], ["As", 0.117, 0.8761, 0.0419], ["As", 0.3647, 0.6228, 0.0402], ["As", 0.6149, 0.3877, 0.043], ["As", 0.8643, 0.1238, 0.0417], ["As", 0.6243, 0.8846, 0.036], ["As", 0.8555, 0.621, 0.0511], ["Ga", 0.9436, 0.2812, 0.9981], ["Ga", 0.258, 0.9862, 0.9994], ["Ga", 0.9766, 0.7442, 0.0099], ["Ga", 0.2529, 0.4718, 0.0011], ["Ga", 0.4691, 0.2585, 0.0133], ["Ga", 0.8393, 0.9942, 0.982], ["Ga", 0.4699, 0.773, 0.9981], ["Ga", 0.7565, 0.5002, 0.9994], ["Ta", 0.0367, 0.8697, 0.6232], ["O", 0.791, 0.3012, 0.7036], ["O", 0.3499, 0.872, 0.9755], ["O", 0.4028, 0.9874, 0.6194], ["O", 0.4087, 0.7558, 0.7691], ["Ta", 0.1624, 0.67, 0.5093], ["O", 0.3557, 0.4359, 0.8869], ["O", 0.5839, 0.7717, 0.8275], ["Ta", 0.3107, 0.8356, 0.7298], ["O", 0.3184, 0.9822, 0.7694], ["Ta", 0.9436, 0.567, 0.6031], ["O", 0.103, 0.1544, 0.7173], ["Ta", 0.3311, 0.7746, 0.9193], ["O", 0.0738, 0.0413, 0.6439], ["O", 0.1237, 0.361, 0.7557], ["O", 0.4128, 0.1147, 0.6791], ["O", 0.1841, 0.871, 0.8245], ["O", 0.8692, 0.2135, 0.868], ["O", 0.0064, 0.7328, 0.5209], ["O", 0.5166, 0.0846, 0.476], ["Ta", 0.4172, 0.095, 0.737], ["O", 0.199, 0.8877, 0.6089], ["Ta", 0.5258, 0.6507, 0.7926], ["Ta", 0.3173, 0.3162, 0.923], ["O", 0.5039, 0.5568, 0.5688], ["O", 0.6342, 0.6375, 0.4536], ["O", 0.1876, 0.7133, 0.9336], ["O", 0.0834, 0.5013, 0.4922], ["O", 0.1666, 0.7888, 0.749], ["O", 0.2923, 0.4286, 0.6973], ["O", 0.9363, 0.9159, 0.824], ["O", 0.8524, 0.8232, 0.9761], ["O", 0.8309, 0.3777, 0.9734], ["O", 0.079, 0.2472, 0.5476], ["O", 0.0357, 0.1701, 0.8063], ["Ta", 0.9318, 0.8813, 0.5204], ["O", 0.9367, 0.6863, 0.9019], ["O", 0.6742, 0.5715, 0.799], ["Ta", 0.0585, 0.5337, 0.7745], ["O", 0.3212, 0.6997, 0.6926], ["O", 0.2287, 0.2744, 0.4911], ["O", 0.4829, 0.9774, 0.8275], ["O", 0.0232, 0.5408, 0.7192], ["O", 0.7404, 0.0148, 0.8471], ["O", 0.8399, 0.6087, 0.5676], ["O", 0.2361, 0.8019, 0.5324], ["Ta", 0.0035, 0.0246, 0.7014], ["O", 0.8159, 0.1082, 0.7799], ["O", 0.295, 0.3646, 0.563], ["O", 0.1361, 0.5712, 0.8696], ["O", 0.9284, 0.899, 0.5829], ["Ta", 0.318, 0.9754, 0.8335], ["O", 0.0145, 0.9506, 0.7521], ["O", 0.3019, 0.2162, 0.7512], ["O", 0.7068, 0.247, 0.4787], ["O", 0.029, 0.0503, 0.8764], ["O", 0.9638, 0.2322, 0.9432], ["Ta", 0.8872, 0.4388, 0.6984], ["O", 0.2691, 0.553, 0.5303], ["O", 0.1843, 0.6919, 0.4556], ["O", 0.2949, 0.0172, 0.5133], ["O", 0.5114, 0.3072, 0.5372], ["Ta", 0.0719, 0.1086, 0.9271], ["O", 0.5546, 0.1481, 0.9849], ["O", 0.6497, 0.9798, 0.6168], ["O", 0.9928, 0.682, 0.7924], ["O", 0.5572, 0.1536, 0.7564], ["O", 0.9346, 0.9132, 0.4645], ["Ta", 0.3985, 0.5565, 0.6961], ["Ta", 0.1514, 0.3915, 0.5354], ["Ta", 0.2821, 0.5355, 0.8459], ["O", 0.3851, 0.7656, 0.589], ["Ta", 0.601, 0.1349, 0.9319], ["O", 0.4663, 0.7102, 0.9448], ["O", 0.489, 0.9315, 0.5461], ["O", 0.6441, 0.0692, 0.6933], ["Ta", 0.5376, 0.9772, 0.6619], ["O", 0.9497, 0.4433, 0.8045], ["O", 0.0571, 0.4712, 0.5758], ["Ta", 0.8054, 0.7261, 0.9306], ["O", 0.6763, 0.0929, 0.5474], ["O", 0.0095, 0.6225, 0.9756], ["O", 0.5094, 0.5679, 0.7367], ["O", 0.849, 0.5146, 0.6494], ["O", 0.3408, 0.681, 0.8707], ["O", 0.2694, 0.1297, 0.8319], ["O", 0.8599, 0.0905, 0.7033], ["O", 0.2379, 0.0806, 0.5795], ["O", 0.6375, 0.7622, 0.5807], ["Ta", 0.3222, 0.9231, 0.5633], ["Ta", 0.254, 0.0578, 0.6418], ["O", 0.3827, 0.8649, 0.451], ["O", 0.3595, 0.3473, 0.9811], ["Ta", 0.0702, 0.5725, 0.9244], ["Ta", 0.5122, 0.6942, 0.6097], ["Ta", 0.8377, 0.3361, 0.9054], ["O", 0.4829, 0.559, 0.6482], ["O", 0.0282, 0.3547, 0.6761], ["Ta", 0.5946, 0.1841, 0.5106], ["O", 0.1177, 0.1097, 0.4589], ["Ta", 0.9043, 0.082, 0.8322], ["Ta", 0.645, 0.9247, 0.563], ["O", 0.5493, 0.9928, 0.9035], ["O", 0.0332, 0.6999, 0.6176], ["O", 0.7144, 0.3095, 0.7785], ["O", 0.894, 0.3742, 0.4561], ["O", 0.0421, 0.0095, 0.5271], ["O", 0.1794, 0.2445, 0.9075], ["O", 0.2438, 0.9525, 0.6891], ["Ta", 0.6185, 0.9155, 0.8588], ["O", 0.8134, 0.5013, 0.7437], ["O", 0.4522, 0.4779, 0.4813], ["O", 0.214, 0.567, 0.791], ["O", 0.5386, 0.8065, 0.6541], ["O", 0.212, 0.0722, 0.956], ["Ta", 0.1643, 0.1184, 0.5196], ["Ta", 0.0519, 0.8369, 0.7927], ["O", 0.9637, 0.4492, 0.9108], ["O", 0.7743, 0.4248, 0.8607], ["Ta", 0.1674, 0.3024, 0.6992], ["Ta", 0.4228, 0.4541, 0.5362], ["O", 0.9689, 0.8699, 0.6753], ["Ta", 0.7296, 0.1705, 0.7361], ["O", 0.4667, 0.9317, 0.7165], ["O", 0.7396, 0.0508, 0.9443], ["O", 0.2315, 0.221, 0.653], ["O", 0.7317, 0.5971, 0.9541], ["O", 0.7045, 0.8069, 0.8966], ["O", 0.2164, 0.3661, 0.8297], ["Ta", 0.777, 0.4429, 0.8012], ["O", 0.4378, 0.5399, 0.8178], ["O", 0.99, 0.0057, 0.9619], ["O", 0.1943, 0.4699, 0.948], ["O", 0.4398, 0.2113, 0.9149], ["O", 0.3213, 0.9198, 0.8882], ["Ta", 0.1814, 0.2437, 0.7969], ["O", 0.7659, 0.8828, 0.5238], ["O", 0.682, 0.276, 0.9184]]}, "structure_after_r2scan": {"lattice_angstrom": [[11.336, 0.0, 0.0], [0.0, 11.336, 0.0], [0.0, 0.0, 32.724]], "sites_fractional": [["Ga", 0.0216, 0.008, 0.4278], ["Ga", 0.2259, 0.2317, 0.4327], ["Ga", 0.0085, 0.4776, 0.4412], ["Ga", 0.2891, 0.7789, 0.4201], ["Ga", 0.4739, 0.985, 0.4333], ["Ga", 0.7923, 0.2895, 0.4304], ["Ga", 0.5324, 0.5304, 0.434], ["Ga", 0.7274, 0.725, 0.422], ["As", 0.1316, 0.3794, 0.3904], ["As", 0.3749, 0.1309, 0.3908], ["As", 0.1349, 0.8815, 0.3842], ["As", 0.3909, 0.6227, 0.3866], ["As", 0.6337, 0.382, 0.3913], ["As", 0.8817, 0.1296, 0.3905], ["As", 0.6282, 0.8877, 0.3902], ["As", 0.8951, 0.6242, 0.3943], ["Ga", 0.0039, 0.2534, 0.3464], ["Ga", 0.2567, 0.0095, 0.3442], ["Ga", 0.0029, 0.7519, 0.3464], ["Ga", 0.2567, 0.5033, 0.3461], ["Ga", 0.5054, 0.256, 0.3478], ["Ga", 0.7558, 0.0056, 0.3464], ["Ga", 0.5078, 0.756, 0.3454], ["Ga", 0.7576, 0.5054, 0.3476], ["As", 0.125, 0.125, 0.3031], ["As", 0.375, 0.375, 0.3031], ["As", 0.125, 0.625, 0.3031], ["As", 0.375, 0.875, 0.3031], ["As", 0.625, 0.125, 0.3031], ["As", 0.875, 0.375, 0.3031], ["As", 0.625, 0.625, 0.3031], ["As", 0.875, 0.875, 0.3031], ["Ga", 0.0, 0.0, 0.2598], ["Ga", 0.25, 0.25, 0.2598], ["Ga", 0.0, 0.5, 0.2598], ["Ga", 0.25, 0.75, 0.2598], ["Ga", 0.5, 0.0, 0.2598], ["Ga", 0.75, 0.25, 0.2598], ["Ga", 0.5, 0.5, 0.2598], ["Ga", 0.75, 0.75, 0.2598], ["As", 0.125, 0.375, 0.2165], ["As", 0.375, 0.125, 0.2165], ["As", 0.125, 0.875, 0.2165], ["As", 0.375, 0.625, 0.2165], ["As", 0.625, 0.375, 0.2165], ["As", 0.875, 0.125, 0.2165], ["As", 0.625, 0.875, 0.2165], ["As", 0.875, 0.625, 0.2165], ["Ga", 0.0, 0.25, 0.1732], ["Ga", 0.25, 0.0, 0.1732], ["Ga", 0.0, 0.75, 0.1732], ["Ga", 0.25, 0.5, 0.1732], ["Ga", 0.5, 0.25, 0.1732], ["Ga", 0.75, 0.0, 0.1732], ["Ga", 0.5, 0.75, 0.1732], ["Ga", 0.75, 0.5, 0.1732], ["As", 0.125, 0.125, 0.1299], ["As", 0.375, 0.375, 0.1299], ["As", 0.125, 0.625, 0.1299], ["As", 0.375, 0.875, 0.1299], ["As", 0.625, 0.125, 0.1299], ["As", 0.875, 0.375, 0.1299], ["As", 0.625, 0.625, 0.1299], ["As", 0.875, 0.875, 0.1299], ["Ga", 1.0, 0.0033, 0.0864], ["Ga", 0.2411, 0.2512, 0.0876], ["Ga", 1.0, 0.4993, 0.0881], ["Ga", 0.2482, 0.7484, 0.086], ["Ga", 0.5074, 0.9918, 0.0857], ["Ga", 0.7438, 0.2518, 0.0856], ["Ga", 0.4967, 0.5061, 0.0869], ["Ga", 0.7339, 0.7597, 0.086], ["As", 0.113, 0.3711, 0.0418], ["As", 0.3634, 0.1146, 0.0501], ["As", 0.123, 0.8754, 0.0427], ["As", 0.3702, 0.622, 0.0406], ["As", 0.6216, 0.3858, 0.0429], ["As", 0.8709, 0.1228, 0.0419], ["As", 0.6323, 0.8852, 0.0359], ["As", 0.8596, 0.6182, 0.0509], ["Ga", 0.9558, 0.2786, 0.9991], ["Ga", 0.2682, 0.9829, 0.001], ["Ga", 0.9879, 0.7387, 0.0113], ["Ga", 0.2617, 0.4705, 0.0018], ["Ga", 0.4788, 0.2536, 0.0136], ["Ga", 0.8498, 0.991, 0.9831], ["Ga", 0.4797, 0.7699, 0.9995], ["Ga", 0.7646, 0.4952, 0.9989], ["Ta", 0.061, 0.8602, 0.6223], ["O", 0.8214, 0.2915, 0.704], ["O", 0.3606, 0.8698, 0.9766], ["O", 0.4301, 0.9756, 0.621], ["O", 0.4376, 0.7482, 0.7697], ["Ta", 0.176, 0.6614, 0.5084], ["O", 0.3727, 0.4397, 0.8895], ["O", 0.6171, 0.7665, 0.8265], ["Ta", 0.3389, 0.8254, 0.7302], ["O", 0.3423, 0.9737, 0.7689], ["Ta", 0.9622, 0.5582, 0.6024], ["O", 0.1339, 0.1429, 0.7177], ["Ta", 0.3467, 0.7744, 0.9204], ["O", 0.1025, 0.0321, 0.6436], ["O", 0.1498, 0.3515, 0.756], ["O", 0.4436, 0.1058, 0.6801], ["O", 0.2089, 0.8617, 0.8248], ["O", 0.8934, 0.2049, 0.8694], ["O", 0.0206, 0.7246, 0.5205], ["O", 0.5235, 0.0828, 0.4751], ["Ta", 0.447, 0.0847, 0.7377], ["O", 0.2241, 0.8739, 0.6094], ["Ta", 0.5561, 0.6435, 0.7932], ["Ta", 0.3294, 0.3167, 0.9241], ["O", 0.5215, 0.5497, 0.5681], ["O", 0.6364, 0.6374, 0.4532], ["O", 0.2017, 0.7137, 0.9328], ["O", 0.0964, 0.4959, 0.4917], ["O", 0.1953, 0.7797, 0.7498], ["O", 0.3229, 0.417, 0.6977], ["O", 0.9641, 0.9088, 0.8241], ["O", 0.8652, 0.8198, 0.9767], ["O", 0.8433, 0.374, 0.9735], ["O", 0.1025, 0.2361, 0.548], ["O", 0.0637, 0.1644, 0.8076], ["Ta", 0.9488, 0.874, 0.5201], ["O", 0.9519, 0.6835, 0.9033], ["O", 0.7035, 0.5607, 0.7983], ["Ta", 0.0828, 0.5251, 0.7739], ["O", 0.3518, 0.6881, 0.6937], ["O", 0.2401, 0.2723, 0.4889], ["O", 0.5064, 0.9644, 0.8253], ["O", 0.0569, 0.5314, 0.7178], ["O", 0.7679, 0.0087, 0.8463], ["O", 0.8547, 0.6001, 0.5683], ["O", 0.2527, 0.7924, 0.5327], ["Ta", 0.0329, 0.0149, 0.7009], ["O", 0.8473, 0.0973, 0.7793], ["O", 0.3117, 0.3579, 0.5621], ["O", 0.157, 0.5665, 0.8702], ["O", 0.9518, 0.8936, 0.5824], ["Ta", 0.3425, 0.9659, 0.8335], ["O", 0.0416, 0.9406, 0.7517], ["O", 0.33, 0.2081, 0.7514], ["O", 0.7201, 0.2385, 0.4774], ["O", 0.0529, 0.0408, 0.8772], ["O", 0.9804, 0.2302, 0.9443], ["Ta", 0.9202, 0.4275, 0.6979], ["O", 0.2829, 0.5441, 0.5293], ["O", 0.1955, 0.6891, 0.4553], ["O", 0.3078, 0.0098, 0.5132], ["O", 0.5276, 0.3019, 0.5365], ["Ta", 0.0879, 0.105, 0.9283], ["O", 0.5666, 0.1463, 0.9846], ["O", 0.6744, 0.9714, 0.6162], ["O", 0.0148, 0.6737, 0.7908], ["O", 0.5879, 0.1436, 0.7568], ["O", 0.949, 0.9089, 0.4646], ["Ta", 0.4294, 0.545, 0.6963], ["Ta", 0.1684, 0.3834, 0.5342], ["Ta", 0.3054, 0.5362, 0.8473], ["O", 0.4081, 0.7571, 0.5897], ["Ta", 0.6157, 0.1363, 0.9317], ["O", 0.4785, 0.7059, 0.9463], ["O", 0.5057, 0.9227, 0.5453], ["O", 0.6742, 0.0549, 0.694], ["Ta", 0.5654, 0.9658, 0.6622], ["O", 0.9802, 0.4339, 0.8066], ["O", 0.0715, 0.4596, 0.5749], ["Ta", 0.8188, 0.7233, 0.9315], ["O", 0.6888, 0.0851, 0.546], ["O", 0.0308, 0.6195, 0.9771], ["O", 0.5356, 0.5581, 0.7381], ["O", 0.8748, 0.5044, 0.6501], ["O", 0.3585, 0.6836, 0.8707], ["O", 0.2982, 0.1216, 0.8315], ["O", 0.8897, 0.0819, 0.7024], ["O", 0.2663, 0.0674, 0.5812], ["O", 0.657, 0.7556, 0.5798], ["Ta", 0.3406, 0.9119, 0.5628], ["Ta", 0.2822, 0.0485, 0.6419], ["O", 0.3878, 0.8638, 0.4505], ["O", 0.3681, 0.3442, 0.9824], ["Ta", 0.085, 0.5725, 0.9247], ["Ta", 0.5361, 0.6843, 0.6092], ["Ta", 0.8581, 0.3298, 0.9066], ["O", 0.5163, 0.5502, 0.6489], ["O", 0.06, 0.3426, 0.6768], ["Ta", 0.6074, 0.178, 0.5092], ["O", 0.1283, 0.1071, 0.4572], ["Ta", 0.9343, 0.0754, 0.8333], ["Ta", 0.663, 0.9193, 0.5623], ["O", 0.5698, 0.9984, 0.9003], ["O", 0.0537, 0.6909, 0.616], ["O", 0.7477, 0.2992, 0.7783], ["O", 0.9023, 0.3728, 0.4564], ["O", 0.0599, 0.0027, 0.5261], ["O", 0.1934, 0.2425, 0.9077], ["O", 0.2716, 0.9407, 0.6888], ["Ta", 0.6438, 0.9128, 0.8581], ["O", 0.8523, 0.4907, 0.7444], ["O", 0.4615, 0.4704, 0.4803], ["O", 0.2364, 0.5599, 0.7916], ["O", 0.5669, 0.7964, 0.6543], ["O", 0.2259, 0.071, 0.9574], ["Ta", 0.1787, 0.1118, 0.5161], ["Ta", 0.0769, 0.8275, 0.7926], ["O", 0.9797, 0.4475, 0.9117], ["O", 0.7986, 0.4155, 0.8604], ["Ta", 0.2001, 0.2918, 0.7004], ["Ta", 0.4393, 0.4475, 0.5354], ["O", 0.996, 0.8608, 0.6747], ["Ta", 0.7605, 0.16, 0.7363], ["O", 0.4943, 0.9221, 0.7174], ["O", 0.7529, 0.0509, 0.945], ["O", 0.2626, 0.2114, 0.6537], ["O", 0.7446, 0.5939, 0.9538], ["O", 0.7182, 0.808, 0.8985], ["O", 0.2495, 0.3602, 0.8295], ["Ta", 0.8076, 0.4331, 0.8015], ["O", 0.4656, 0.5404, 0.8209], ["O", 0.0007, 0.0052, 0.9623], ["O", 0.2073, 0.4675, 0.9482], ["O", 0.4544, 0.215, 0.9161], ["O", 0.344, 0.9199, 0.889], ["Ta", 0.2113, 0.2376, 0.7977], ["O", 0.7832, 0.8754, 0.5235], ["O", 0.6994, 0.2752, 0.9178]]}, "definitions": "The barrier for holes is the channel's valence edge less the insulator's, and that for electrons is the insulator's conduction edge less the channel's. By our own rule, the glass's valence edge passes over one filled level for every 20 anions, which in oxides usually puts it 0.2 to 0.7 eV under the highest, and with nitrogen can put it further. Its conduction edge passes over up to as many empty levels that are spread over fewer than ten atoms.", "run_times": ["r²SCAN and HSE06 on the channel's crystal in our DFT code (8 atoms): 46 s on 16 vCPUs (Intel Xeon).", "melt, quench and vibrations of the glass with PET-MAD, 6 runs (98 atoms): 900 to 1,981 s each on 4 vCPUs (AMD EPYC, Intel Xeon).", "r²SCAN relaxation of the glass in our DFT code, 6 runs (98 atoms): 135 to 507 s each on 16 vCPUs (AMD EPYC, Intel Xeon).", "levels of the glass in our DFT code, once with HSE06 and twice with dielectric-dependent PBE0, 6 runs (98 atoms): 205 to 414 s each on 16 vCPUs (AMD EPYC).", "melt and quench of the insulator on the channel with PET-MAD, 10 runs (226 atoms): 591 to 1,848 s each on 16 vCPUs (AMD EPYC, Intel Xeon).", "r²SCAN relaxation of the stack in our DFT code, 10 runs (226 atoms): 220 to 1,023 s each on 16 vCPUs (AMD EPYC, Intel Xeon)."]}